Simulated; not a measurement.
{"formula": "CaAl2SiO6", "space_group": "P2_1/c", "property": "spin–orbit splittings at the band edges", "method": {"name": "r²SCAN with spin–orbit coupling", "program": "dft", "known_error": "In our tests on 11 semiconductors with no atom heavier than tellurium, r²SCAN's split-off energies were typically 5% under the measured ones (in Carrier and Wei, arXiv:cond-mat/0403409), while its gaps are usually too narrow, and its spin splittings have had only one test against measurement (Sakano et al., arXiv:1205.3005)."}, "notes": ["The bands, and so the gap, were made self-consistent with spin–orbit coupling, with no atom moved.", "The crystal has an inversion, which with time reversal keeps every level twofold, so no band's spins are split.", "The remaining notes are on the crystal's structure and ground state.", "The gap in r²SCAN is typically 20 to 30% too narrow, by our tests."], "caution": "The crystal's structure or ground state is in some doubt; see the notes after the results.", "structure": {"cell": {"a": 9.602, "b": 8.668, "c": 5.279, "beta": 105.36}, "sites": [["Ca", "4e", 0.2328, 0.0616, 0.4854], ["Al", "4e", 0.0386, 0.1527, 0.8301], ["Al", "4e", 0.2437, 0.6605, 0.4855], ["Si", "4e", 0.4634, 0.1538, 0.1881], ["O", "4e", 0.1151, 0.2268, 0.1385], ["O", "4e", 0.1172, 0.5235, 0.2942], ["O", "4e", 0.1533, 0.6696, 0.7631], ["O", "4e", 0.3616, 0.6664, 0.2261], ["O", "4e", 0.3867, 0.5105, 0.6821], ["O", "4e", 0.4041, 0.2423, 0.9033]], "relaxed_in": "r²SCAN", "starting_structure": "a calculated one from the Materials Project"}, "values": {"r²SCAN_gap_without_the_coupling_eV": 5.24, "r²SCAN_gap_with_the_coupling_eV": 5.24, "valence_top_at": "Γ", "conduction_bottom_at": "Γ", "valence_spin_splitting_meV": 0, "valence_spin_splitting_coefficient_α_eV_Å": 0, "conduction_spin_splitting_meV": 0, "conduction_spin_splitting_coefficient_α_eV_Å": 0}, "ground_state": {"method": "r²SCAN", "program": "dft", "energy_above_hull_meV_per_atom": 56, "magnetic_order": "none"}, "notes_on_the_results": {"notes": ["Without the coupling, neither edge is a threefold level that lies clear of the other bands, so no split-off energy is given.", "The remaining notes are on the crystal's structure and ground state.", "Another structure of this formula, one from the Materials Project in space group C2, lies 36 meV per atom below the crystal."]}, "run_times": {"this_property": ["r²SCAN+SOC single point with band energies (40 atoms, 24 k-points, with a search for the band edges over many further k-points): 46 s on 16 vCPUs (Intel Xeon)."]}}